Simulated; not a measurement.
{"formula": "YCu2O4", "space_group": "C2/c", "property": "surface energy and band edges", "of": {"face": "(1 1 0)", "termination": "half a plane of Cu, with YO at 0.64 Å beneath it as cut"}, "method": {"name": "r²SCAN on a slab", "program": "dft", "known_error": "Magnets with a gap are untested, and on ten faces of other crystals ionisation energies were on average 0.8 eV too low in r²SCAN and 0.4 eV off in HSE06, and up to 1.7 and 1.1 too low."}, "notes": ["The slab was started in the crystal's magnetic order, and no other was tried at the face.", "The band edges given are the crystal's own.", "The surface stress is rough: in our test on one face of a metal, it went from 0.8 to 1.9 N/m with the mesh and the thickness.", "The moments are sizes, for each element's outermost atoms, however deep those lie. Each is within a sphere whose radius is about 0.4 of its atom's shortest bond, so a change in that bond at the face changes the value by that alone.", "The cut leaves half of one plane on each side, and a face that ends in a whole plane can have very different values.", "The cut breaks 19.3 Y–O (2.36 to 2.40 Å) and 6.4 Cu–O (1.84 to 1.86 Å) bonds per nm², for the two new faces together.", "The slab's atoms weren't shaken in DFT, so any distortion that orders the orbitals at the face may have been missed. In our tests with a U on six faces whose ions have a choice of orbitals, shaking lowered two surface energies, by 12 and 23%.", "The slab is bare and stoichiometric. A learned potential (PET-OMat) chose its cut and starting positions, from which r²SCAN relaxed it, with its middle held. A reconstruction may have been missed.", "The remaining notes are on the crystal's structure and ground state.", "r²SCAN can choose the wrong magnetic order, or give one to a crystal that really has none."], "caution": "Some of these results are doubtful; see the notes after them.", "values": {"surface_energy_J_per_m2": 2.02, "ionisation_energy_eV": 5.42, "electron_affinity_eV": 5.01, "work_function_eV": 5.05, "gap_at_face_eV": 0.0, "tensile_surface_stress_averaged_over_directions_N_per_m": 0.3, "outer_atoms_move_out_from_slab_middle_A": {"Cu": -0.23}, "moment_within_spheres_of_topmost_atoms_μB": {"Cu": 0.29}, "their_moment_within_spheres_in_the_crystal_μB": {"Cu": 0.02}}, "structure": {"cell": {"a": 7.843, "b": 9.561, "c": 5.599, "beta": 133.68}, "sites": [["Y", "4e", 0, 0.3752, 0.25], ["Cu", "4a", 0, 0, 0], ["Cu", "4c", 0.25, 0.25, 0], ["O", "8f", 0.154, 0.1786, 0.1954], ["O", "8f", 0.2106, 0.425, 0.0995]], "relaxed_in": "r²SCAN", "starting_structure": "a calculated one from the Materials Project", "slab": {"atoms": 140, "thickness_A": 24.4, "surface_cell": {"a": 6.27, "b": 10.0, "gamma": 96.3}}}, "ground_state": {"method": "r²SCAN", "program": "dft", "energy_above_hull_meV_per_atom": 0, "magnetic_order": "antiferromagnetic"}, "notes_on_the_results": {"notes": ["Relaxing moves O atoms by up to 1.6 Å, so the values are of a face that has rearranged, and may no longer end as it was cut.", "The slab has next to no gap. That may be because its faces have states of their own, but also because its d or f electrons have filled other orbitals than in the crystal, so all its values are doubtful.", "A calculation of the band edges in HSE06 failed.", "Another cut of this face, which the learned potential puts about as low or lower, wasn't calculated to the end or failed a check.", "The remaining notes are on the crystal's structure and ground state.", "Without a U, the gap in r²SCAN of a compound with moments on an open d shell can be several times too narrow."]}, "run_times": {"this_property": ["The learned potential PET-OMat, first guess at the structure, which DFT may not use (14 atoms): 9 s on 4 vCPUs (AMD EPYC).", "The learned potential PET-OMat, screening and relaxations of candidate slabs, 3 runs (at most 96 atoms): from 1.9 min (1 face) to 6.8 min (13 faces) on 16 vCPUs (AMD EPYC), summing to 11 min.", "r²SCAN single point, 23 runs (spin-polarised): from 15 s (14 atoms, 210 k-points) to 14 min (70 atoms, 90 k-points, cell with vacuum) on 16 vCPUs (AMD EPYC), summing to 95 min.", "r²SCAN single point (140 atoms, 54 k-points, spin-polarised, cell with vacuum): 11 min on 32 vCPUs (AMD EPYC).", "r²SCAN relaxation in a fixed cell, 9 runs (spin-polarised, cell with vacuum): from 1.8 min (42 atoms, 16 k-points, 6 steps) to 8.3 min (70 atoms, 42 k-points, 6 steps) on 16 vCPUs (AMD EPYC), summing to 45 min.", "r²SCAN relaxation in a fixed cell (140 atoms, 24 k-points, spin-polarised, cell with vacuum, 4 steps): 5.3 min on 32 vCPUs (AMD EPYC).", "r²SCAN single point with band energies, 4 runs (spin-polarised): from 11 s (14 atoms, 128 k-points, bands at 1 k-point) to 12 min (70 atoms, 90 k-points, bands at 29 k-points, cell with vacuum) on 16 vCPUs (AMD EPYC), summing to 28 min.", "r²SCAN single point with band energies (14 atoms, 48 k-points, bands at 1 k-point, spin-polarised): 17 s on 4 vCPUs (AMD EPYC).", "r²SCAN single point with band energies (140 atoms, 54 k-points, bands at 17 k-points, spin-polarised, cell with vacuum): 17 min on 32 vCPUs (Intel Xeon).", "HSE06 single point with band energies (14 atoms, 48 k-points, bands at 4 k-points, spin-polarised): 49 s on 16 vCPUs (AMD EPYC).", "HSE06 single point, 2 runs (70 atoms, 6 k-points, spin-polarised, cell with vacuum): 95 to 99 min each on 32 vCPUs (AMD EPYC).", "HSE06 single point (42 atoms, 16 k-points, spin-polarised, cell with vacuum): 2.5 h on 16 vCPUs (AMD EPYC).", "HSE06 single point, with its SCF unconverged (84 atoms, 12 k-points, spin-polarised, cell with vacuum): 27 min on 32 vCPUs (AMD EPYC).", "HSE06 single point, unfinished (84 atoms, 12 k-points, spin-polarised, cell with vacuum): 10 h on 32 vCPUs (AMD EPYC).", "Together these used 543 vCPU-hours.", "These runs were for 5 cuts of its faces together."]}}